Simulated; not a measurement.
{"defect": "a vacancy of Ga", "place": "6.1 Å into the GaAs from interface 1, the upper cation-terminated (001) face of GaAs under Al₂O₃", "stack": "Al₂O₃ on Ga-terminated GaAs(001)", "series": ["the Ga vacancy in a stack of Al₂O₃ on Ga-terminated GaAs(001), by its depth at interface 1, the upper cation-terminated (001) face of GaAs under Al₂O₃"], "model": "The clean cell has 257 atoms and is 11.3 × 11.3 Å in the plane. It repeats 18 Å of GaAs and 13 Å of amorphous Al₂O₃, with no vacuum. The cell is a periodic stack of 18 Å of GaAs(001), at its own r²SCAN lattice in the plane, and 13 Å of amorphous Al₂O₃, of about 3.2 g/cm³. The channel's two faces have 31 Ga–O and 2 Ga–H bonds. The film has just enough oxygen to close every shell. The learned potentials NEP89 and PET-MAD melted the film and cooled it over about 140 ps, with restraints that kept the faces' chosen bonds, the layers and a small dipole, and kept it from crystallising. It was chosen from several such quenches for a clean gap and a weak field in the channel, in r²SCAN. r²SCAN made and undid 24 defects in it, to let it settle, and relaxed its atoms and its period. A real interface has many local structures, and this is only one model.", "method": "Plane-wave PAW DFT in our DFT code, with waves that fade out about a cutoff of 510 eV and end at 561, the one k-point (¼, ¼, ¼) and 0.01 eV of Gaussian smearing. The meta-GGA r²SCAN and the screened hybrid HSE06 each relaxed all the atoms, at a fixed lattice. The learned potential PET-MAD, which knows no charge, relaxed 70 starts near this site and proposed 32 forms. Rough neutral single points, and then the relaxed states' orbitals, suggested which charges could be stable with the Fermi level between about -0.2 and 1.5 eV on HSE06's scale below. No charge past ±4 was tried, nor past ±2 in a cell that differs from the clean one only by an O atom or an added H. r²SCAN relaxed the likeliest forms, and some that were built by rule, with the charge +4, +3, +2, +1, 0, −1, −2, −3 or −4. In each charge that it held, it also relaxed any new form among the lowest two that another learned potential found from those forms and 32 or more distortions. That search had two rounds, whose starts and forms are counted together, repeats included. The second had more and other distortions, and handed up to twice as many forms to r²SCAN. HSE06 relaxed the lowest of them and further starts, with the charge +1, 0, −1, −2 or −3. Each charge's lowest state was then solved again, in every functional, with a free spin and a search for lower electronic states. A charge counts only if it stays at the defect. Its periodic images are removed by this study's own solution of Komsa and Pasquarello's model, with a Gaussian charge and a fitted dipole between layers of calculated permittivity, lined up at the far atoms. As a check, HSE06 relaxed each state again in a cell of twice the area, without that search. A layer's band edges are calculated apart, in the same functional on a k-mesh, and lined up by the potential at its inner atoms. They are the bulk material's, and lack a thin layer's confinement, though a monolayer's are those of the lone sheet. A crystal's have r²SCAN's shift from spin–orbit coupling, which nothing else has, and a glass's lie in the tails of its bands. No energy has vibrations or temperature.", "known_errors": "Against 10 measured levels of dangling bonds at Si and SiC under SiO₂, HSE06 was 0.58 eV off on average (28% of the gap). That failed our check, as it did no better between like cases than predicting no change. On Si its +1/0 levels were on average 0.31 eV too low (28%), and its 0/−1 levels 0.13 eV too high (12%). On SiC those of a C adatom over a second-layer C, which may not be the measured centre, were 2.01 eV too high (62%). Against 46 measured levels of main-group defects in bulk crystals, placed in the middle of such stacks' channels, HSE06 gave a value for 43, and was 0.13 eV off on average (7% of the gap). That missed our marks, but beat predicting no change between like cases. Against 24 measured levels of transition metals placed likewise, HSE06 was 0.18 eV off on average (13% of the gap). That passed our check. Against 9 measured levels in insulators, which are less surely assigned, HSE06 gave a value for 7, and was 0.54 eV off on average (8% of the insulator's calculated gap), mostly too low. That missed our marks, but beat predicting no change between like cases. Against 36 measured valence offsets at insulators, HSE06 was 0.73 eV off on average (36% of their size), mostly too low. That missed our marks, but beat predicting no change between like cases. HSE06's isotropic hyperfine couplings were a median of 22% from 9 measured ones. That missed our marks, but beat predicting no change between like cases. This stack's HSE06 barrier for holes from GaAs into amorphous Al₂O₃, as a mean over its interfaces, is 0.04 eV (1%) under the median of 3 laboratories' measurements, which span 0.7 eV. This stack's HSE06 barrier for electrons from the valence edge of GaAs into amorphous Al₂O₃, as a mean over its interfaces, is 0.83 eV (24%) under the median of 2 laboratories' measurements. A 4×4 k-mesh moved r²SCAN's formation energies of seven defects by up to 0.03 eV (about 1%) in a stack on Si that is 12 Å wide, and a Si vacancy's by 0.18 eV (about 5%) in one of 11 Å. The search for forms had one round unless the method says two, and it can miss a lower one, above all in a glass. After one round, a harder search put some charge over 0.1 eV lower in r²SCAN in 18 of 70 random defects, by 0.55 eV on average (19% of those formation energies) and up to 1.3. After two, a third round did so in 8 of 50 others, by 0.47 eV on average (23% of those formation energies) and up to 1.0. A state with fewer than two unpaired electrons had our DFT code's light search for lower electronic states, and its standard one lowered none of 180 such states. In 139 defects, VASP's r²SCAN levels on the same structures differed by 0.02 eV on average (0.8% of the first layer's HSE06 gap).", "notes": ["In HSE06's charge +1 and 0 a neighbouring As has moved into the vacant site and left its own, which makes another defect. So a level between such a charge and another joins two different defects.", "In charge 0 the atoms ended in different forms in HSE06 and r²SCAN, so part of their difference is one of structure.", "A cell of twice the area moves HSE06's energy of charge +1 by +0.18 eV, −1 by +0.17 eV and −2 by +0.16 eV, so the values aren't converged to better than that.", "In a cell of twice the area, charge −2 and −3 relaxed to other bonds, which is part of its change there.", "HSE06's charge −1 has opposed spins, and is a broken-symmetry state.", "In HISS charge −1 has another spin than in HSE06."], "conventions": "Edges, levels and orbitals count from each functional's own valence edge of GaAs, where that layer comes nearest to the defect. A formation energy has the Fermi level there, and exchanges atoms with α-Ga. A solid element has its r²SCAN structure, a dense k-mesh, and no spin unless it's Cr, Mn, Fe, Co or Ni. A hybrid's energy for a metal is a doubtful zero, as the program often warned there of an unstable state, and its search lowered Co and Ni by 0.1 to 0.3 eV an atom. Atoms keep their numbers in the clean stack. The near atoms' places count from the defect's centre, with z across the layers. Each is at its periodic image nearest that, so a bond may cross the cell's edge. An IAO charge is an atom's charge in our DFT code's intrinsic atomic orbitals. A distortion includes any shift of whole layers against each other, which so small a cell can exaggerate.", "the_site_in_the_clean_stack_in_HSE06": {"atoms": [{"atom": "Ga68", "bonds_angstrom": ["As 2.469", "As 2.472", "As 2.474", "As 2.478"], "bond_angles_degrees": [107.4, 108.5, 109.1, 109.2, 109.4, 113.0], "iao_charge": 0.09}], "distances_between_its_neighbours_angstrom": [3.98, 4.01, 4.03, 4.03, 4.04, 4.13]}, "band_edges_eV": {"HSE06": {"GaAs": {"valence": 0.0, "conduction": 1.25}, "amorphous Al₂O₃": {"valence": -2.74, "conduction": 2.7}}, "HISS": {"GaAs": {"valence": 0.0, "conduction": 1.62}, "amorphous Al₂O₃": {"valence": -3.24, "conduction": 3.27}}, "TASK": {"GaAs": {"valence": 0.0, "conduction": 1.56}, "amorphous Al₂O₃": {"valence": -2.32, "conduction": 3.8}}, "r²SCAN": {"GaAs": {"valence": 0.0, "conduction": 0.85}, "amorphous Al₂O₃": {"valence": -2.12, "conduction": 2.26}}, "G₀W₀ from HSE06, in the bulk crystal, on HSE06's scale, with no like correction to the defect's levels": {"known_error": "G₀W₀'s edges aren't shown to be better than the hybrids'. It has no vertex terms or vibrations, its gap of Si is 1.41 eV, or 26% over the 1.12 measured at room temperature, and a start from r²SCAN made seven crystals' gaps 6 to 15% narrower.", "GaAs": {"valence": -0.58, "conduction": 0.91}}}, "lowest held charges as the Fermi level rises through the gap of GaAs": {"HSE06": ["+1", "−2", "−3"], "TASK": ["+1", "−2", "−3"], "r²SCAN": ["+1", "−2", "−3"]}, "charge_transition_levels": [{"charges": "+1/0", "eV": {"HSE06": 0.94, "HISS": 1.17, "TASK": 0.83, "r²SCAN": 0.62}, "against GaAs": {"in the gap": ["HSE06", "HISS", "TASK", "r²SCAN"]}, "in_HSE06": {"both_charges_can_be_the_lowest": false, "mass_weighted_distortion_angstrom_root_u": 5.0, "from the edges of GaAs, eV": {"over_valence": 0.94, "under_conduction": 0.31}, "from the edges of amorphous Al₂O₃, eV": {"over_valence": 3.67, "under_conduction": 1.76}, "at the fixed atoms of charge 0": {"vertical_level_eV": 0.5, "relaxation_energy_eV": 0.44}, "eV in a cell of twice the area": 0.85}}, {"charges": "+1/−2", "eV": {"HSE06": 0.5, "HISS": 0.62, "TASK": 0.32, "r²SCAN": 0.21}, "against GaAs": {"in the gap": ["HSE06", "HISS", "TASK", "r²SCAN"]}, "in_HSE06": {"both_charges_can_be_the_lowest": true, "mass_weighted_distortion_angstrom_root_u": 22.3, "note": "The two charges differ in their bonds, so the distortion and any relaxation energy include that rebonding, which may have a barrier.", "from the edges of GaAs, eV": {"over_valence": 0.5, "under_conduction": 0.74}, "from the edges of amorphous Al₂O₃, eV": {"over_valence": 3.24, "under_conduction": 2.2}, "eV in a cell of twice the area": 0.5}}, {"charges": "0/−1", "eV": {"HSE06": 0.32, "HISS": 0.28, "TASK": -0.16, "r²SCAN": -0.13}, "against GaAs": {"in the gap": ["HSE06", "HISS"], "under the valence edge": ["TASK", "r²SCAN"]}, "in_HSE06": {"both_charges_can_be_the_lowest": false, "mass_weighted_distortion_angstrom_root_u": 20.4, "note": "The two charges differ in their bonds, so the distortion and any relaxation energy include that rebonding, which may have a barrier.", "from the edges of GaAs, eV": {"over_valence": 0.32, "under_conduction": 0.93}, "from the edges of amorphous Al₂O₃, eV": {"over_valence": 3.06, "under_conduction": 2.38}, "at the fixed atoms of charge 0": {"vertical_level_eV": 1.38, "relaxation_energy_eV": 1.06}, "eV in a cell of twice the area": 0.39}}, {"charges": "−1/−2", "eV": {"HSE06": 0.26, "HISS": 0.4, "TASK": 0.29, "r²SCAN": 0.14}, "against GaAs": {"in the gap": ["HSE06", "HISS", "TASK", "r²SCAN"]}, "in_HSE06": {"both_charges_can_be_the_lowest": false, "mass_weighted_distortion_angstrom_root_u": 6.8, "note": "The two charges differ in their bonds, so the distortion and any relaxation energy include that rebonding, which may have a barrier.", "from the edges of GaAs, eV": {"over_valence": 0.26, "under_conduction": 0.99}, "from the edges of amorphous Al₂O₃, eV": {"over_valence": 2.99, "under_conduction": 2.45}, "at the fixed atoms of charge −1": {"vertical_level_eV": 0.52}, "at the fixed atoms of charge −2": {"vertical_level_eV": 0.17, "relaxation_energy_eV": 0.08}, "eV in a cell of twice the area": 0.25}}, {"charges": "−2/−3", "eV": {"HSE06": 0.69, "HISS": 0.87, "TASK": 0.66, "r²SCAN": 0.53}, "against GaAs": {"in the gap": ["HSE06", "HISS", "TASK", "r²SCAN"]}, "in_HSE06": {"both_charges_can_be_the_lowest": true, "mass_weighted_distortion_angstrom_root_u": 2.5, "from the edges of GaAs, eV": {"over_valence": 0.69, "under_conduction": 0.56}, "from the edges of amorphous Al₂O₃, eV": {"over_valence": 3.43, "under_conduction": 2.01}, "at the fixed atoms of charge −2": {"vertical_level_eV": 0.89, "relaxation_energy_eV": 0.2}, "at the fixed atoms of charge −3": {"vertical_level_eV": 0.54, "relaxation_energy_eV": 0.14}, "eV in a cell of twice the area": 0.58}}], "U = E(q+1) + E(q−1) − 2E(q), in eV, by q": {"0": {"HSE06": -0.62, "HISS": -0.89, "TASK": -0.98, "r²SCAN": -0.75}, "−1": {"HSE06": -0.06, "HISS": 0.12, "TASK": 0.45, "r²SCAN": 0.26}, "−2": {"HSE06": 0.43, "HISS": 0.47, "TASK": 0.37, "r²SCAN": 0.4}}, "charge_states": [{"charge": "+1", "formation_energy_eV": {"HSE06": 3.07, "HISS": 3.48, "r²SCAN": 3.3}, "in_HSE06": {"net_spin_moment_mu_B": 0, "atoms": [{"atom": "As60", "bonds_angstrom": {"As76": 2.48, "Ga52": 2.48, "Ga71": 2.485, "Ga55": 2.488}, "bond_angles_degrees": [105.8, 106.2, 106.3, 110.9, 111.3, 115.8], "iao_charge": 0.0, "iao_charge_in_the_clean_stack": -0.08}, {"atom": "As59", "bonds_angstrom": {"Ga51": 2.488, "As76": 2.491, "Ga65": 2.499, "Ga50": 2.499}, "bond_angles_degrees": [106.0, 106.4, 107.2, 109.5, 111.4, 115.8], "iao_charge": 0.0, "iao_charge_in_the_clean_stack": -0.08}, {"atom": "As75", "bonds_angstrom": {"Ga67": 2.453, "As76": 2.486, "Ga83": 2.5, "Ga84": 2.507}, "bond_angles_degrees": [102.4, 104.9, 107.3, 112.6, 113.6, 115.1], "iao_charge": -0.01, "iao_charge_in_the_clean_stack": -0.08}, {"atom": "As76", "bonds_angstrom": {"As60": 2.48, "As75": 2.486, "As59": 2.491}, "bond_angles_degrees": [103.3, 103.8, 104.4], "iao_charge": 0.12, "iao_charge_in_the_clean_stack": -0.08}, {"atom": "Ga69", "bonds_angstrom": {"As77": 2.484, "As58": 2.519, "As63": 2.635, "Ga82": 2.821}, "bond_angles_degrees": [94.6, 97.4, 99.6, 102.6, 107.9, 150.7], "iao_charge": 0.0, "iao_charge_in_the_clean_stack": 0.08}, {"atom": "Ga82", "bonds_angstrom": {"As90": 2.529, "As73": 2.529, "As91": 2.55, "Ga69": 2.821}, "bond_angles_degrees": [96.3, 97.7, 101.7, 103.6, 107.1, 144.8], "iao_charge": 0.01, "iao_charge_in_the_clean_stack": 0.08}, {"atom": "Ga87", "bonds_angstrom": {"As92": 2.398, "As79": 2.457, "As95": 2.473}, "bond_angles_degrees": [114.4, 115.8, 121.1], "iao_charge": 0.23, "iao_charge_in_the_clean_stack": 0.1}], "distances_across_the_defect_angstrom": {"As60–As76": 2.48, "As75–As76": 2.49, "As59–As76": 2.49, "As60–As59": 3.9, "As60–As75": 3.91, "As59–As75": 3.93}, "new_bonds_angstrom": {"As59–As76": 2.49, "As60–As76": 2.48, "Ga69–Ga82": 2.82, "As75–As76": 2.49}, "broken_bonds_angstrom": {"Ga69–As76": 3.68, "As76–Ga82": 3.71, "As76–Ga87": 4.28}, "largest_move_of_a_host_atom_angstrom": {"within 5 Å": 2.38, "beyond": 0.22}, "localised_orbitals": [{"eV": 1.38, "spin": "both", "filling": 0.0, "share_on_the_near_atoms": 0.53, "largest_shares": {"Ga87": 0.15, "As76": 0.09, "As59": 0.06, "Ga69": 0.04}}], "included_correction_for_periodic_images_eV": 0.04, "near_atoms_angstrom": {"As76": [0.04, 0.05, 0.07], "As60": [1.29, -1.43, -1.47], "As59": [-1.47, 1.32, -1.45], "As75": [-1.47, -1.49, 1.29], "Ga69": [2.45, 2.82, 0.4], "Ga82": [0.51, 2.87, 2.45], "Ga83": [-2.7, 0.05, 2.82], "Ga71": [2.77, -2.81, -0.03], "Ga55": [2.79, 0.04, -2.8], "Ga84": [0.04, -2.9, 2.71], "Ga65": [-2.82, 2.83, 0.01], "Ga50": [-0.02, 2.8, -2.85], "Ga67": [-2.9, -2.84, -0.18], "Ga52": [-0.1, -2.87, -2.94], "Ga51": [-2.92, -0.05, -2.93], "As91": [-0.96, 1.43, 3.96], "Ga87": [3.01, -0.16, 3.15], "As63": [4.02, 1.49, -1.25], "As92": [1.22, -1.37, 4.18], "As79": [4.21, -1.34, 1.36], "As58": [1.37, 4.2, -1.41], "As73": [-1.33, 4.23, 1.38], "As77": [4.22, 4.2, 1.47], "As90": [1.39, 4.38, 4.27], "As95": [4.4, 1.41, 4.45]}}, "change of HSE06's formation energy in a cell of twice the area, eV": 0.18, "higher_forms_without_the_electronic_search": {"r²SCAN": [{"eV_higher": 0.22, "net_spin_moment_mu_B": 0, "new_bonds_angstrom": {"As59–As75": 2.51, "As60–As75": 2.5, "As75–As76": 2.51}, "broken_bonds_angstrom": {"Ga67–As75": 3.6, "As75–Ga83": 3.67, "As75–Ga84": 4.3}}, {"eV_higher": 0.51, "net_spin_moment_mu_B": 0, "new_bonds_angstrom": {"Ga55–Ga71": 2.78, "As59–As60": 2.49, "As60–As75": 2.49, "As60–As76": 2.51}, "broken_bonds_angstrom": {"Ga52–As60": 4.41, "Ga55–As60": 3.74, "As60–Ga71": 3.66}}, {"eV_higher": 0.65, "net_spin_moment_mu_B": 0, "new_bonds_angstrom": {"Ga50–Ga65": 2.83, "As59–As60": 2.49, "As59–As75": 2.49, "As59–As76": 2.52}, "broken_bonds_angstrom": {"Ga50–As59": 3.75, "Ga51–As59": 4.43, "As59–Ga65": 3.68}}, {"eV_higher": 0.94, "net_spin_moment_mu_B": 0}]}}, {"charge": "0", "formation_energy_eV": {"HSE06": 4.0, "HISS": 4.65, "r²SCAN": 3.92}, "in_HSE06": {"net_spin_moment_mu_B": 1, "atoms": [{"atom": "As60", "bonds_angstrom": {"Ga52": 2.478, "As76": 2.482, "Ga55": 2.485, "Ga71": 2.499}, "bond_angles_degrees": [105.4, 105.9, 106.2, 111.1, 112.0, 115.6], "iao_charge": -0.01, "iao_charge_in_the_clean_stack": -0.08}, {"atom": "As59", "bonds_angstrom": {"Ga51": 2.483, "Ga50": 2.499, "As76": 2.5, "Ga65": 2.504}, "bond_angles_degrees": [105.7, 106.6, 107.1, 109.8, 111.2, 116.0], "iao_charge": -0.01, "iao_charge_in_the_clean_stack": -0.08}, {"atom": "As75", "bonds_angstrom": {"Ga67": 2.455, "As76": 2.491, "Ga83": 2.5, "Ga84": 2.519}, "bond_angles_degrees": [102.5, 105.3, 106.9, 113.0, 114.0, 114.2], "iao_charge": -0.01, "iao_charge_in_the_clean_stack": -0.08}, {"atom": "As76", "bonds_angstrom": {"As60": 2.482, "As75": 2.491, "As59": 2.5}, "bond_angles_degrees": [103.3, 103.4, 104.1], "iao_charge": 0.14, "iao_charge_in_the_clean_stack": -0.08}, {"atom": "Ga87", "bonds_angstrom": {"As92": 2.492, "As95": 2.546, "As79": 2.578}, "bond_angles_degrees": [103.7, 105.1, 112.1], "iao_charge": 0.01, "iao_charge_in_the_clean_stack": 0.1}, {"atom": "Ga69", "bonds_angstrom": {"As77": 2.491, "As58": 2.53, "As63": 2.64, "Ga82": 2.767}, "bond_angles_degrees": [95.1, 96.7, 99.4, 105.1, 108.0, 148.6], "iao_charge": 0.01, "iao_charge_in_the_clean_stack": 0.08}, {"atom": "Ga82", "bonds_angstrom": {"As90": 2.542, "As91": 2.553, "As73": 2.581, "Ga69": 2.767}, "bond_angles_degrees": [95.7, 95.9, 100.2, 101.2, 107.7, 148.1], "iao_charge": 0.02, "iao_charge_in_the_clean_stack": 0.08}], "distances_across_the_defect_angstrom": {"As60–As76": 2.48, "As75–As76": 2.49, "As59–As76": 2.5, "As60–As75": 3.9, "As60–As59": 3.91, "As59–As75": 3.94}, "new_bonds_angstrom": {"As59–As76": 2.5, "As60–As76": 2.48, "Ga69–Ga82": 2.77, "As75–As76": 2.49}, "broken_bonds_angstrom": {"Ga69–As76": 3.66, "As76–Ga82": 3.64, "As76–Ga87": 3.89}, "largest_move_of_a_host_atom_angstrom": {"within 5 Å": 2.37, "beyond": 0.25}, "hirshfeld_spins": {"Ga87": 0.34, "As92": 0.08, "Ga69": 0.08, "As95": 0.07}, "hyperfine_couplings_MHz": [{"atom": "Ga87", "isotope": "Ga-69", "isotropic": 1937.5, "principal_values": [1867.3, 1871.4, 2073.8]}, {"atom": "Ga69", "isotope": "Ga-69", "isotropic": 747.8, "principal_values": [733.3, 742.4, 767.9]}, {"atom": "As92", "isotope": "As-75", "isotropic": 135.1, "principal_values": [105.7, 109.5, 190.1]}, {"atom": "As95", "isotope": "As-75", "isotropic": 126.2, "principal_values": [104.2, 111.6, 162.7]}], "localised_orbitals": [{"eV": 0.56, "spin": "up", "filling": 1.0, "share_on_the_near_atoms": 0.45, "largest_shares": {"Ga87": 0.27, "Ga69": 0.08, "As92": 0.07, "As95": 0.06}}, {"eV": 1.36, "spin": "down", "filling": 0.0, "share_on_the_near_atoms": 0.45, "largest_shares": {"Ga87": 0.16, "Ga69": 0.11, "Ga82": 0.05, "As58": 0.05}}, {"eV": 1.47, "spin": "up", "filling": 0.0, "share_on_the_near_atoms": 0.45, "largest_shares": {"Ga82": 0.09, "As76": 0.08, "Ga69": 0.08, "As75": 0.04}}, {"eV": 1.52, "spin": "down", "filling": 0.0, "share_on_the_near_atoms": 0.49, "largest_shares": {"As76": 0.11, "As59": 0.06, "Ga87": 0.06, "Ga82": 0.05}}], "included_correction_for_periodic_images_eV": -0.01, "near_atoms_angstrom": {"As76": [0.05, 0.06, 0.09], "As60": [1.29, -1.43, -1.45], "As59": [-1.47, 1.33, -1.44], "As75": [-1.47, -1.49, 1.3], "Ga69": [2.42, 2.83, 0.39], "Ga82": [0.57, 2.79, 2.44], "Ga83": [-2.72, 0.05, 2.82], "Ga55": [2.77, 0.05, -2.79], "Ga71": [2.8, -2.79, 0.01], "Ga87": [2.67, 0.18, 2.95], "Ga84": [0.03, -2.89, 2.76], "Ga65": [-2.83, 2.83, 0.03], "Ga50": [-0.03, 2.82, -2.84], "Ga67": [-2.91, -2.84, -0.17], "Ga52": [-0.1, -2.86, -2.92], "Ga51": [-2.93, -0.05, -2.91], "As91": [-0.96, 1.41, 3.95], "As63": [4.01, 1.49, -1.24], "As79": [4.14, -1.3, 1.44], "As73": [-1.31, 4.2, 1.39], "As92": [1.25, -1.42, 4.23], "As58": [1.36, 4.23, -1.43], "As77": [4.2, 4.19, 1.48], "As90": [1.4, 4.35, 4.27], "As95": [4.35, 1.37, 4.45]}}, "change of HSE06's formation energy in a cell of twice the area, eV": 0.1, "higher_forms_without_the_electronic_search": {"HSE06": [{"eV_higher": 0.31, "net_spin_moment_mu_B": 1}], "r²SCAN": [{"eV_higher": 0.05, "net_spin_moment_mu_B": 1, "new_bonds_angstrom": {"As59–As76": 2.51, "As60–As76": 2.49, "Ga69–Ga82": 2.78, "As75–As76": 2.5}, "broken_bonds_angstrom": {"Ga69–As76": 3.65, "As76–Ga82": 3.63, "As76–Ga87": 3.89}}, {"eV_higher": 0.11, "net_spin_moment_mu_B": 3}, {"eV_higher": 0.16, "net_spin_moment_mu_B": 1}, {"eV_higher": 0.36, "net_spin_moment_mu_B": 1, "new_bonds_angstrom": {"Ga55–Ga71": 2.74, "As59–As60": 2.49, "As60–As75": 2.5, "As60–As76": 2.52}, "broken_bonds_angstrom": {"Ga52–As60": 3.89, "Ga55–As60": 3.75, "As60–Ga71": 3.6}}, {"eV_higher": 0.48, "net_spin_moment_mu_B": 1, "new_bonds_angstrom": {"Ga50–Ga65": 2.78, "As59–As60": 2.49, "As59–As75": 2.5, "As59–As76": 2.53}, "broken_bonds_angstrom": {"Ga50–As59": 3.74, "Ga51–As59": 3.92, "As59–Ga65": 3.63}}]}}, {"charge": "−1", "formation_energy_eV": {"HSE06": 4.32, "HISS": 4.94, "r²SCAN": 3.8}, "in_HSE06": {"net_spin_moment_mu_B": 0, "atoms": [{"atom": "As60", "bonds_angstrom": {"Ga55": 2.452, "Ga52": 2.455, "Ga71": 2.456}, "bond_angles_degrees": [107.8, 109.1, 109.2], "iao_charge": -0.01, "iao_charge_in_the_clean_stack": -0.08}, {"atom": "As59", "bonds_angstrom": {"Ga50": 2.457, "Ga51": 2.46, "Ga65": 2.468}, "bond_angles_degrees": [108.6, 109.0, 110.2], "iao_charge": -0.01, "iao_charge_in_the_clean_stack": -0.08}, {"atom": "As75", "bonds_angstrom": {"Ga67": 2.411, "Ga84": 2.457, "Ga83": 2.461}, "bond_angles_degrees": [102.5, 104.6, 106.4], "iao_charge": -0.18, "iao_charge_in_the_clean_stack": -0.08}, {"atom": "As76", "bonds_angstrom": {"Ga69": 2.405, "Ga82": 2.435, "Ga87": 2.464}, "bond_angles_degrees": [98.9, 101.7, 106.2], "iao_charge": -0.18, "iao_charge_in_the_clean_stack": -0.08}], "distances_across_the_defect_angstrom": {"As75–As76": 3.72, "As60–As75": 3.73, "As60–As76": 3.74, "As59–As75": 3.76, "As59–As76": 3.77, "As60–As59": 3.93}, "largest_move_of_a_host_atom_angstrom": {"within 5 Å": 0.28, "beyond": 0.1}, "hirshfeld_spins": {"As59": -0.43, "As60": 0.42}, "localised_orbitals": [{"eV": -0.31, "spin": "up", "filling": 1.0, "share_on_the_near_atoms": 0.4, "largest_shares": {"As76": 0.1, "As60": 0.07, "As75": 0.07, "As90": 0.03}}, {"eV": -0.25, "spin": "up", "filling": 1.0, "share_on_the_near_atoms": 0.53, "largest_shares": {"As75": 0.19, "As76": 0.14, "Ga67": 0.04, "Ga69": 0.03}}, {"eV": -0.24, "spin": "down", "filling": 1.0, "share_on_the_near_atoms": 0.57, "largest_shares": {"As76": 0.19, "As75": 0.17, "Ga69": 0.04, "Ga67": 0.04}}, {"eV": -0.07, "spin": "up", "filling": 1.0, "share_on_the_near_atoms": 0.36, "largest_shares": {"As75": 0.07, "As76": 0.06, "As60": 0.06, "As59": 0.02}}, {"eV": 0.59, "spin": "down", "filling": 0.0, "share_on_the_near_atoms": 0.64, "largest_shares": {"As60": 0.38}}, {"eV": 0.6, "spin": "up", "filling": 0.0, "share_on_the_near_atoms": 0.64, "largest_shares": {"As59": 0.39}}], "included_correction_for_periodic_images_eV": 0.04, "near_atoms_angstrom": {"As76": [1.33, 1.3, 1.18], "As75": [-1.3, -1.33, 1.18], "As60": [1.37, -1.38, -1.42], "As59": [-1.41, 1.39, -1.42], "Ga83": [-2.72, -0.05, 2.74], "Ga84": [-0.06, -2.82, 2.69], "Ga82": [0.18, 2.83, 2.69], "Ga87": [2.7, 0.1, 2.83], "Ga67": [-2.78, -2.79, -0.04], "Ga69": [2.82, 2.79, 0.02], "Ga71": [2.82, -2.79, -0.02], "Ga65": [-2.81, 2.83, 0.02], "Ga55": [2.82, 0.01, -2.83], "Ga50": [0.0, 2.82, -2.84], "Ga52": [0.0, -2.82, -2.86], "Ga51": [-2.83, 0.0, -2.87], "As91": [-1.18, 1.37, 4.08]}}, "change of HSE06's formation energy in a cell of twice the area, eV": 0.17, "higher_forms_without_the_electronic_search": {"HSE06": [{"eV_higher": 0.06, "net_spin_moment_mu_B": 0}], "r²SCAN": [{"eV_higher": 0.06, "net_spin_moment_mu_B": 2}, {"eV_higher": 0.85, "net_spin_moment_mu_B": 0, "new_bonds_angstrom": {"Ga52–Ga71": 2.59, "Ga55–Ga71": 2.59, "As59–As60": 2.5, "As60–As75": 2.51, "As60–As76": 2.51}, "broken_bonds_angstrom": {"Ga52–As60": 3.85, "Ga55–As60": 3.82, "As60–Ga71": 3.37, "Ga71–As74": 2.88, "Ga71–As79": 2.99}}, {"eV_higher": 0.94, "net_spin_moment_mu_B": 0, "new_bonds_angstrom": {"Ga50–Ga65": 2.58, "Ga51–Ga65": 2.58, "As59–As60": 2.5, "As59–As75": 2.51, "As59–As76": 2.51}, "broken_bonds_angstrom": {"Ga50–As59": 3.87, "Ga51–As59": 3.9, "As59–Ga65": 3.37, "Ga65–As73": 3.06, "Ga65–As80": 3.02}}]}}, {"charge": "−2", "formation_energy_eV": {"HSE06": 4.58, "HISS": 5.34, "r²SCAN": 3.93}, "in_HSE06": {"net_spin_moment_mu_B": 1, "atoms": [{"atom": "As60", "bonds_angstrom": {"Ga55": 2.436, "Ga52": 2.441, "Ga71": 2.466}, "bond_angles_degrees": [105.5, 106.4, 107.6], "iao_charge": -0.06, "iao_charge_in_the_clean_stack": -0.08}, {"atom": "As59", "bonds_angstrom": {"Ga50": 2.432, "Ga51": 2.437, "Ga65": 2.478}, "bond_angles_degrees": [104.4, 105.0, 105.1], "iao_charge": -0.12, "iao_charge_in_the_clean_stack": -0.08}, {"atom": "As75", "bonds_angstrom": {"Ga67": 2.419, "Ga84": 2.428, "Ga83": 2.439}, "bond_angles_degrees": [102.3, 103.6, 104.9], "iao_charge": -0.17, "iao_charge_in_the_clean_stack": -0.08}, {"atom": "As76", "bonds_angstrom": {"Ga69": 2.413, "Ga82": 2.423, "Ga87": 2.438}, "bond_angles_degrees": [100.0, 101.3, 104.4], "iao_charge": -0.17, "iao_charge_in_the_clean_stack": -0.08}, {"atom": "Ga100", "bonds_angstrom": {"O112": 1.921, "O107": 1.979, "As92": 2.437, "As91": 2.569}, "bond_angles_degrees": [88.5, 94.0, 98.3, 119.6, 120.1, 137.4], "iao_charge": 0.71, "iao_charge_in_the_clean_stack": 0.82}, {"atom": "O222", "bonds_angstrom": {"Al201": 1.731, "Al215": 1.743}, "bond_angles_degrees": [136.1], "iao_charge": -0.93, "iao_charge_in_the_clean_stack": -0.87}, {"atom": "Al181", "bonds_angstrom": {"O255": 1.778, "O233": 1.809, "O110": 1.887, "O242": 1.921}, "bond_angles_degrees": [85.3, 90.1, 100.2, 105.5, 121.6, 147.5], "iao_charge": 1.35, "iao_charge_in_the_clean_stack": 1.32}, {"atom": "O211", "bonds_angstrom": {"Al150": 1.779, "Al137": 1.834, "Al147": 2.08}, "bond_angles_degrees": [95.4, 111.5, 143.0], "iao_charge": -0.9, "iao_charge_in_the_clean_stack": -0.89}], "distances_across_the_defect_angstrom": {"As60–As59": 3.66, "As75–As76": 3.66, "As59–As75": 3.67, "As60–As75": 3.67, "As59–As76": 3.68, "As60–As76": 3.69}, "new_bonds_angstrom": {"Al147–O211": 2.08}, "broken_bonds_angstrom": {"Ga100–O222": 2.76, "Al181–O211": 2.63, "Al192–O255": 2.53, "Al201–O251": 2.5}, "largest_move_of_a_host_atom_angstrom": {"within 5 Å": 0.29, "beyond": 0.47}, "hirshfeld_spins": {"As60": 0.33, "As59": 0.19, "As61": 0.06, "As62": 0.05}, "hyperfine_couplings_MHz": [{"atom": "As60", "isotope": "As-75", "isotropic": 380.1, "principal_values": [261.4, 264.6, 614.4]}, {"atom": "As59", "isotope": "As-75", "isotropic": 276.4, "principal_values": [206.6, 209.9, 412.6]}, {"atom": "As61", "isotope": "As-75", "isotropic": 11.1, "principal_values": [-16.8, -15.8, 65.9]}, {"atom": "As62", "isotope": "As-75", "isotropic": 7.5, "principal_values": [-16.1, -15.3, 54.0]}], "localised_orbitals": [{"eV": -0.12, "spin": "down", "filling": 1.0, "share_on_the_near_atoms": 0.61, "largest_shares": {"As76": 0.2, "As75": 0.19, "Ga69": 0.04, "Ga67": 0.04}}, {"eV": 0.0, "spin": "up", "filling": 1.0, "share_on_the_near_atoms": 0.49, "largest_shares": {"As75": 0.12, "As76": 0.09, "As59": 0.06, "As60": 0.06}}, {"eV": 0.17, "spin": "down", "filling": 1.0, "share_on_the_near_atoms": 0.58, "largest_shares": {"As59": 0.14, "As75": 0.1, "As60": 0.09, "As76": 0.08}}, {"eV": 0.2, "spin": "up", "filling": 1.0, "share_on_the_near_atoms": 0.4, "largest_shares": {"As59": 0.12, "As60": 0.09, "As62": 0.04, "As61": 0.04}}, {"eV": 0.81, "spin": "down", "filling": 0.0, "share_on_the_near_atoms": 0.64, "largest_shares": {"As60": 0.27, "As59": 0.16, "As61": 0.06, "As62": 0.05}}], "included_correction_for_periodic_images_eV": 0.13, "near_atoms_angstrom": {"As75": [-1.26, -1.32, 1.2], "As76": [1.33, 1.28, 1.21], "As59": [-1.28, 1.27, -1.39], "As60": [1.31, -1.31, -1.42], "Ga83": [-2.71, -0.08, 2.72], "Ga65": [-2.74, 2.76, -0.05], "Ga67": [-2.75, -2.77, -0.04], "Ga71": [2.77, -2.75, -0.05], "Ga82": [0.2, 2.82, 2.69], "Ga84": [-0.11, -2.89, 2.66], "Ga69": [2.8, 2.76, 0.01], "Ga87": [2.78, 0.14, 2.8], "Ga50": [-0.06, 2.79, -2.85], "Ga55": [2.81, -0.02, -2.84], "Ga51": [-2.79, 0.06, -2.87], "Ga52": [0.03, -2.81, -2.87], "As91": [-1.16, 1.34, 4.09], "As92": [1.35, -1.5, 4.03], "Ga100": [0.01, -0.3, 5.68], "O107": [-1.77, -0.98, 6.2], "O112": [1.43, -0.24, 6.98], "O222": [-0.7, 1.39, 7.75], "Al201": [0.95, 1.04, 8.13], "Al137": [3.14, -0.87, 7.86], "Al215": [-1.75, 2.77, 7.9], "O110": [-0.01, -4.81, 7.41], "O211": [2.42, -2.35, 8.67], "Al150": [0.82, -2.01, 9.35], "Al181": [1.58, -4.84, 8.42], "O233": [1.58, 4.77, 8.97], "O242": [3.5, -4.83, 8.42], "O255": [0.65, -3.95, 9.65], "Al147": [4.25, -3.25, 9.09]}}, "change of HSE06's formation energy in a cell of twice the area, eV": 0.16, "higher_forms_without_the_electronic_search": {"r²SCAN": [{"eV_higher": 0.03, "net_spin_moment_mu_B": 1, "broken_bonds_angstrom": {"Ga100–O222": 2.65}}]}}, {"charge": "−3", "formation_energy_eV": {"HSE06": 5.27, "HISS": 6.21, "r²SCAN": 4.46}, "in_HSE06": {"net_spin_moment_mu_B": 0, "atoms": [{"atom": "As60", "bonds_angstrom": {"Ga71": 2.419, "Ga55": 2.42, "Ga52": 2.426}, "bond_angles_degrees": [101.7, 102.4, 102.9], "iao_charge": -0.17, "iao_charge_in_the_clean_stack": -0.08}, {"atom": "As59", "bonds_angstrom": {"Ga50": 2.426, "Ga51": 2.43, "Ga65": 2.431}, "bond_angles_degrees": [102.1, 102.9, 103.6], "iao_charge": -0.17, "iao_charge_in_the_clean_stack": -0.08}, {"atom": "As75", "bonds_angstrom": {"Ga84": 2.422, "Ga67": 2.423, "Ga83": 2.428}, "bond_angles_degrees": [102.1, 105.0, 105.3], "iao_charge": -0.16, "iao_charge_in_the_clean_stack": -0.08}, {"atom": "As76", "bonds_angstrom": {"Ga82": 2.413, "Ga69": 2.416, "Ga87": 2.432}, "bond_angles_degrees": [101.5, 101.7, 104.3], "iao_charge": -0.16, "iao_charge_in_the_clean_stack": -0.08}, {"atom": "Ga100", "bonds_angstrom": {"O112": 1.934, "O107": 1.986, "As92": 2.431, "As91": 2.566}, "bond_angles_degrees": [88.6, 94.2, 99.2, 118.6, 120.5, 137.3], "iao_charge": 0.69, "iao_charge_in_the_clean_stack": 0.82}, {"atom": "O222", "bonds_angstrom": {"Al201": 1.726, "Al215": 1.738}, "bond_angles_degrees": [137.3], "iao_charge": -0.93, "iao_charge_in_the_clean_stack": -0.87}, {"atom": "Al181", "bonds_angstrom": {"O255": 1.778, "O233": 1.813, "O110": 1.888, "O242": 1.924}, "bond_angles_degrees": [85.5, 89.8, 100.0, 105.4, 120.5, 148.8], "iao_charge": 1.34, "iao_charge_in_the_clean_stack": 1.32}, {"atom": "O211", "bonds_angstrom": {"Al150": 1.776, "Al137": 1.834, "Al147": 2.072}, "bond_angles_degrees": [95.6, 111.5, 143.1], "iao_charge": -0.9, "iao_charge_in_the_clean_stack": -0.89}], "distances_across_the_defect_angstrom": {"As60–As75": 3.58, "As60–As59": 3.6, "As60–As76": 3.6, "As59–As75": 3.61, "As59–As76": 3.63, "As75–As76": 3.67}, "new_bonds_angstrom": {"Al147–O211": 2.07}, "broken_bonds_angstrom": {"Ga100–O222": 2.8, "Al181–O211": 2.64, "Al192–O255": 2.57, "Al201–O251": 2.5}, "largest_move_of_a_host_atom_angstrom": {"within 5 Å": 0.28, "beyond": 0.49}, "localised_orbitals": [{"eV": 0.12, "spin": "both", "filling": 1.0, "share_on_the_near_atoms": 0.61, "largest_shares": {"As76": 0.2, "As75": 0.18, "Ga69": 0.04, "Ga67": 0.04}}, {"eV": 0.34, "spin": "both", "filling": 1.0, "share_on_the_near_atoms": 0.57, "largest_shares": {"As75": 0.12, "As59": 0.09, "As76": 0.09, "As60": 0.09}}, {"eV": 0.61, "spin": "both", "filling": 1.0, "share_on_the_near_atoms": 0.54, "largest_shares": {"As60": 0.17, "As59": 0.16, "As61": 0.05, "As62": 0.05}}], "included_correction_for_periodic_images_eV": 0.32, "near_atoms_angstrom": {"As75": [-1.27, -1.32, 1.21], "As76": [1.32, 1.28, 1.22], "As60": [1.26, -1.27, -1.32], "As59": [-1.28, 1.27, -1.31], "Ga83": [-2.72, -0.08, 2.71], "Ga67": [-2.74, -2.77, -0.05], "Ga82": [0.19, 2.83, 2.68], "Ga84": [-0.1, -2.89, 2.63], "Ga71": [2.77, -2.76, -0.15], "Ga65": [-2.77, 2.78, -0.11], "Ga69": [2.79, 2.76, 0.0], "Ga87": [2.78, 0.12, 2.78], "Ga50": [-0.1, 2.76, -2.81], "Ga55": [2.78, -0.09, -2.79], "Ga52": [0.1, -2.78, -2.82], "Ga51": [-2.77, 0.09, -2.83], "As91": [-1.16, 1.34, 4.09], "As92": [1.35, -1.51, 4.03], "Ga100": [0.02, -0.3, 5.66], "O107": [-1.77, -0.99, 6.21], "O112": [1.43, -0.24, 6.98], "O222": [-0.69, 1.41, 7.77], "Al201": [0.96, 1.04, 8.12], "Al137": [3.14, -0.87, 7.85], "Al215": [-1.75, 2.77, 7.9], "O110": [-0.02, -4.8, 7.42], "O211": [2.43, -2.35, 8.67], "Al150": [0.82, -2.0, 9.35], "Al181": [1.58, -4.83, 8.41], "O233": [1.58, 4.78, 8.96], "O242": [3.51, -4.83, 8.43], "O255": [0.67, -3.95, 9.65], "Al147": [4.25, -3.25, 9.08]}}, "change of HSE06's formation energy in a cell of twice the area, eV": 0.05}], "to_add_to_HSE06's_formation_energies_eV": {"with Ga from GaAs that is in equilibrium with the element As": -0.93}, "charges_tried_and_not_held": {"r²SCAN": {"+4": "a hole lay in the stack's own filled states, wholly or in part", "−4": "an electron lay in the stack's own empty states, wholly or in part"}}, "agreement_of_the_functionals": {"formation_energies_of_one_sign": "5 of 5"}, "run_times": ["r²SCAN relaxation in our DFT code, 69 runs (256 to 257 atoms): 99 to 1,872 s each on 16 vCPUs (AMD EPYC, AMD EPYC 9755, Intel Xeon).", "search of the defect's forms with the learned potential PET-MAD, 2 runs (256 atoms): 281 to 342 s each on 16 vCPUs (AMD EPYC).", "r²SCAN single point with a search for lower states in our DFT code, 6 runs (256 to 257 atoms): 109 to 257 s each on 32 vCPUs (AMD EPYC).", "r²SCAN rough single points on the proposed forms in our DFT code, 4 runs (256 atoms): 164 to 553 s each on 16 vCPUs (AMD EPYC, Intel Xeon).", "r²SCAN relaxation in our DFT code, 4 runs (256 to 257 atoms): 17 to 37 s each on one H100.", "relaxations with a learned potential, and not DFT, 10 runs (256 atoms): 6 to 13 s each on one shared H100.", "HSE06 relaxation in our DFT code, 2 runs (257 to 514 atoms): 25 to 57 s each on one H200.", "HSE06 single point with a search for lower states in our DFT code (257 atoms): 46 s on one H200.", "HSE06 relaxation in our DFT code, 8 runs (256 atoms): 208 to 4,389 s each on 32 vCPUs (AMD EPYC, Intel Xeon).", "HSE06 single point with a search for lower states in our DFT code, 11 runs (256 atoms): 47 to 122 s each on one H100.", "HISS single point with a search for lower states in our DFT code, 5 runs (256 atoms): 65 to 117 s each on one H100.", "HISS single point with a search for lower states in our DFT code (257 atoms): 120 s on one H200.", "TASK single point with a search for lower states in our DFT code, 5 runs (256 atoms): 14 to 26 s each on one H100.", "TASK single point with a search for lower states in our DFT code (257 atoms): 106 s on 32 vCPUs (AMD EPYC).", "HSE06 relaxation in our DFT code, 5 runs (513 atoms): 61 to 139 s each on one H100."]}